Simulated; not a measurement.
{"property": "how strain changes a point defect's energies", "host": "WC-type TaN", "formula": "TaN", "defect": "Al on a site of Ta", "symbol": "Al_Ta", "method": "Plane-wave PAW DFT, in a supercell of 96 sites with 5×5×4 k-points, Methfessel–Paxton smearing of 0.2 eV and the defect's own symmetry, at 0 K and without vibrations, dispersion or spin–orbit coupling. It started on that site and was rattled and relaxed, and no other site was searched. PBEsol relaxed the atoms to 0.005 eV/Å without strain, and to 0.01 at each strain of the series. r²SCAN and RPBE each moved the atoms again, without strain. Each method has its own lattice and elastic constants, and its cutoff's middle is 510 eV in PBEsol, 570 eV in r²SCAN and 510 eV in RPBE. Each relaxed cell was searched for lower electronic states of that symmetry. A strained one starts from the unstrained structure and magnetic order, so another form may come lower under strain. Dipoles come from the stress less the perfect supercell's, averaged over the defect's own symmetry.", "known_error": "On about 4×4×4 k-points the main method (PBEsol, or RPBE in Fe, Co and Ni) missed 63 measured volumes of solutes and vacancies in elemental metals by just over 25% of their mean size on average, with every clear sign right, which narrowly fails a mark that was set beforehand. It was worst in iron and for both vacancies that were checked, whose contractions came out about twice the measured ones. No compound was checked. The series' departures from straight lines depend on the k-mesh, and are unsure.", "definitions": "Strain and stress are positive in tension. The conventional cell's a lies along x and its b in the plane of x and y, and tensors are listed as xx, yy, zz, yz, xz and xy. The elastic dipole is minus the formation energy's slope in the strain, with the atoms' chemical potentials fixed. The relaxation volume is that energy's slope in the pressure, where 1 Å³ is 6.24 meV/GPa. It's the crystal's change of volume at a fixed number of sites. An atom's listed neighbours are only its nearest, and may leave out bonds that are over about a tenth longer. Under biaxial strain the crystal is a film on the named plane with a free face, and under uniaxial stress a bar along the named direction with free sides, both by linear elasticity.", "notes": ["In this host the slopes under biaxial strain or uniaxial stress may depend on the k-mesh. In three of eight repeats on a finer k-mesh in non-cubic metals, a single defect's slope under biaxial strain or uniaxial stress moved by 12 to 17%, while its volume held."], "host_crystal": {"space_group": "P-6m2", "a_b_c_Å": {"PBEsol": [2.924, 2.924, 2.871], "r²SCAN": [2.936, 2.936, 2.885], "RPBE": [2.964, 2.964, 2.913]}, "volume_per_atom_Å3": {"PBEsol": 10.63, "r²SCAN": 10.77, "RPBE": 11.08}, "bulk_modulus_GPa": {"PBEsol": 359, "r²SCAN": 356, "RPBE": 319}, "elastic_constants_in_PBEsol_GPa": {"C11": 666, "C12": 216, "C13": 156, "C33": 852, "C44": 254, "C66": 225}}, "structure_in_PBEsol": {"point_group_within_0.04_Å": "-6m2", "in_words": "One Al has 6 N at 2.24 Å, and lies on a site of Ta, which in the perfect crystal has 6 neighbours at a mean 2.22 Å.", "nearest_atoms_Å": ["Al 0.00 0.00 0.00", "N 0.00 1.69 -1.47", "N 1.46 -0.84 -1.47", "N -1.46 -0.84 -1.47", "N 0.00 1.69 1.47", "N 1.46 -0.84 1.47", "N -1.46 -0.84 1.47"]}, "Bader_charges_and_volumes_in_PBEsol": "Al +2.20 e and 4.8 Å³; the perfect host's N -1.57 e and 9.6 Å³; the perfect host's Ta +1.57 e and 11.6 Å³", "elastic_dipole_eV": {"PBEsol": [-4.4, -4.4, -3.6, 0.0, 0.0, 0.0], "r²SCAN": [-4.4, -4.4, -4.1, 0.0, 0.0, 0.0], "RPBE": [-3.9, -3.9, -2.3, 0.0, 0.0, 0.0]}, "relaxation_volume_Å3": {"PBEsol": -1.9, "r²SCAN": -1.9, "RPBE": -1.7}, "slopes_of_the_formation_energy": {"meV_per_%_of_biaxial_strain": {"(0 0 1)": {"PBEsol": 75, "r²SCAN": 74, "RPBE": 70}}, "meV_per_%_of_strain_under_uniaxial_stress": {"[1 0 0]": {"PBEsol": 26, "r²SCAN": 26, "RPBE": 25}}}, "agreement_of_the_methods": "Each of the defect's volumes and slopes has 3 methods. Of the 3 that aren't close to zero, they agree on every sign, and their range is a median 6% of the largest size.", "series_in_PBEsol": {"hydrostatic_pressure": {"volume_change_%": [-1.5, 0.0, 1.5], "pressure_GPa": [5.57, 0.0, -5.19], "defect": {"change_in_formation_energy_meV": [-69, 0, 56], "mean_distance_from_Al_to_its_6_nearest_N_Å": [2.219, 2.237, 2.255]}}, "biaxial_strain_on_(0 0 1)": {"strain_%": [-2.0, -1.0, 0.0, 1.0, 2.0], "stress_GPa": [-17.87, -8.59, 0.0, 7.93, 15.24], "volume_change_per_unit_strain": 1.63, "defect": {"change_in_formation_energy_meV": [-190, -85, 0, 63, 104], "mean_distance_from_Al_to_its_6_nearest_N_Å": [2.213, 2.225, 2.237, 2.249, 2.261]}}, "uniaxial_stress_along_[1 0 0]": {"strain_%": [-1.0, 0.0, 1.0], "stress_GPa": [-6.01, 0.0, 5.63], "volume_change_per_unit_strain": 0.58, "defect": {"change_in_formation_energy_meV": [-22, 0, 30], "mean_distance_from_Al_to_its_6_nearest_N_Å": [2.232, 2.237, 2.241]}}}, "run_times": ["PBEsol relaxation, in the DFT code (96 atoms): 52 s on 32 vCPUs (AMD EPYC).", "PBEsol relaxation and search for lower states of the perfect supercell, in the DFT code (96 atoms): 102 s on 32 vCPUs (AMD EPYC).", "PBEsol relaxation and search for lower states, in the DFT code (96 atoms): 404 s on 32 vCPUs (AMD EPYC).", "PBEsol relaxations and searches for lower states under strain of the perfect supercell, in the DFT code, 3 runs (96 atoms): 244 to 500 s each on 32 vCPUs (AMD EPYC).", "PBEsol relaxations and searches for lower states under strain, in the DFT code, 3 runs (96 atoms): 547 to 1,685 s each on 32 vCPUs (AMD EPYC, Intel Xeon).", "r²SCAN relaxation and search for lower states of the perfect supercell, in the DFT code (96 atoms): 177 s on 32 vCPUs (AMD EPYC).", "r²SCAN relaxation and search for lower states, in the DFT code (96 atoms): 756 s on 32 vCPUs (AMD EPYC).", "RPBE relaxation and search for lower states of the perfect supercell, in the DFT code (96 atoms): 99 s on 32 vCPUs (AMD EPYC).", "RPBE relaxation and search for lower states, in the DFT code (96 atoms): 320 s on 32 vCPUs (AMD EPYC)."]}